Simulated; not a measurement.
{"step": "Co(tmeda)Cl2* + AlH3* → Co(tmeda)Cl* + AlH3Cl*", "abbreviations": {"tmeda": "tetramethylethylenediamine, C6H16N2"}, "face": "CoAl(110)", "about": "Part of a network of reactions for the thermal atomic layer deposition of CoAl on itself. The slab was cut from the crystal at rev-vdW-DF2's lattice (a = 2.839 Å), and is 6.2 Å thick, with its lowest 50% of atoms held and Al and Co outermost. It's the face that NiAl and RhAl have lowest in rev-vdW-DF2, and its surface energy is 5% above that of CoAl's own lowest, (210), at the middle of the film's range of chemical potentials. In rev-vdW-DF2's tests of this slab with Cl, CO and an adatom, a finer k-mesh than the energies' moved an energy of adsorption by up to 0.02 eV (0.8%), a wider cell (where the site was the same) by 0.006 eV (0.3%), and more held layers by 0.04 eV (1.9%), where the percentages are of those energies' mean size. The clean slab has no moment in rev-vdW-DF2, but r²SCAN+rVV10 has a magnetic state that is 41 meV an atom lower, which isn't used.", "method": "Plane-wave PAW DFT in our DFT code. rev-vdW-DF2 made the structures and vibrations, from starts that learned potentials proposed, and r²SCAN+rVV10, optB88-vdW and RPBE are single points on those structures. optB88-vdW is close kin to rev-vdW-DF2, so their agreement shows little, and RPBE has no dispersion, so it binds large fragments too weakly. A star marks what is adsorbed. Each fragment is alone in its cell on a clean face, where a film that grows is crowded and rough. Energies are electronic, with no zero-point energy unless they say so. The slab is Al56Co56, with its lowest 56 atoms held, in a cell of 1.60 nm² by 27.5 Å, with a dipole correction. Its k-mesh is 2×2 shifted for structures and 2×2 shifted for energies, which are extrapolated from a Gaussian smearing of 0.2 eV. Each energy had a search for lower electronic states. rev-vdW-DF2's also tested for a magnet, and the other methods have spin only where it found one. Wavenumbers are with the slab held still, so by the reduced mass the stretch of a bond to one of its atoms is too low, by up to about half where that atom is much the lighter. Reactants and products are each at their lowest found, and apart, from runs that aren't among those timed here. For a metal complex that any cycle doses, a whole silane, H2, O2, O3 and N2O, that is only among the forms in which it lands from the gas. Atoms count as bonded within 1.22 times the sum of their covalent radii plus 0.1 Å, and hollows of different stacking aren't told apart.", "search": "The learned potential PET-MAD began 36 scans and 80 guesses with the bonds half made, and refined the lowest. Another learned potential climbed from 32 copies of the lowest tops. DFT tried 1 of the lowest paths, and a lower one may exist. Moves between sites and conformers are taken to be faster than the step. One calculator jumped between all these structures, which is the likely cause of any warning on its trajectory's energy.", "known_errors": ["Against 15 barriers of small molecules on Ru, Rh, Ir and NiAl, derived from measurements (three are those of functionals that match molecular beams, one of them RPBE), the mean absolute error was 0.41 eV (46% of the mean size) in rev-vdW-DF2, 0.50 (55%) in r²SCAN+rVV10, 0.35 (39%) in optB88-vdW and 0.16 (18%) in RPBE. On average rev-vdW-DF2 put the 7 from the gas 0.56 eV (77%) too low, the 5 splittings on the surface 0.29 eV (31%) too low and the 3 recombinations 0.28 eV (22%) too high. In rev-vdW-DF2, 29 differences between them of over 0.2 eV (0.87 on average) were 58% off, and 86% had the right sign. So rev-vdW-DF2 missed our pass mark (0.2 eV and 25%, with differences under 50% off and 85% right in sign). RPBE met it. Trends between faces are barely tested. No measured case had a halogen, a precursor or a large ligand, or was on Mo or a silicide.", "In all 26 whole reactions that were checked against tabulated enthalpies (of metal halides, carbonyls and RuO₄), all four methods put the way from the gaseous precursor to the film too far uphill, by a mean 1.6 to 1.9 eV a molecule (47% to 57% of the mean size). Their spread doesn't show this error, and how it's shared among the steps is unknown.", "A random 162 steps were searched again on PET-MAD alone, about three times as hard and from another seed. In rev-vdW-DF2 its top was over 0.1 eV lower (about 14% of a typical barrier) in 24, and that much higher in 11. Only 10 of the lower ones were converged saddles that lead to the products, and those were at most 0.5 eV lower.", "As a test of the program alone, VASP made r²SCAN+rVV10 single points on the same structures for 1099 steps of smaller fragments without spin. Its barriers differed from our DFT code's by a mean 0.004 eV (0.6% of their mean size), and by at most 0.03."], "outcome": "On the lowest proposed path DFT couldn't converge this step's saddle, so the barrier is only an estimate, which may be too high or too low. The top is no stationary point: DFT relaxed it with its reacting coordinates held where PET-MAD's path was highest, and with springs on any other bond within the adsorbate that was about to part. ", "reaction_energy_eV": {"rev-vdW-DF2": -0.78, "optB88-vdW": -0.84, "RPBE": -0.83, "signs": "agree"}, "in_rev-vdW-DF2": {"apart": {"Co(tmeda)Cl2*": "Co to 1 Al and 1 Co; Cl to 2 Al and 1 Co; Cl to 1 Co", "AlH3*": "Al to 2 Al and 2 Co; H to 1 Co (×2)", "AlH3Cl*": "Al to 2 Al and 2 Co; Cl to 1 Al; H to 1 Co (×2)", "Co(tmeda)Cl*": "Co to 2 Al and 1 Co; Cl to 1 Co"}, "at_the_top": {"bonds_to_the_slab_Å": {"Co1–Al(s)": [2.51, 2.71], "Co1–Co(s)": [2.71], "Cl26–Co(s)": [2.34], "Cl26–Al(s)": [2.7, 2.71], "Cl27–Co(s)": [2.29], "Cl27–Al(s)": [2.74], "Al28–Co(s)": [2.33, 2.36], "Al28–Al(s)": [2.77, 2.84], "H29–Co(s)": [1.53], "H31–Co(s)": [1.54]}, "own_bonds_Å": {"Co1–N6": 2.19, "C2–N6": 1.48, "N6–C7": 1.48, "N6–C11": 1.49, "C11–C14": 1.51, "Co1–N17": 2.28, "C14–N17": 1.48, "N17–C18": 1.48, "N17–C22": 1.47, "Co1–Cl27": 2.52, "Al28–H29": 1.89, "Al28–H30": 1.59, "Al28–H31": 1.89}, "bader_charge_e": -0.54, "bader_charges_e": {"Co1": 0.31, "C2": 0.3, "N6": -0.93, "C7": 0.27, "C11": 0.3, "C14": 0.31, "N17": -0.95, "C18": 0.3, "C22": 0.29, "Cl26": -0.69, "Cl27": -0.63, "Al28": 1.91}, "work_function_eV": {"clean": 5.01, "with_it": 3.67}, "d_band_centre_of_the_bonded_atoms_when_clean_eV": -0.72, "moment_of_the_cell_μB": 2.39, "largest_move_of_a_slab_atom_Å": 0.16, "wavenumbers_cm-1": "14 41 49 57 63 76 91 99 114 118 129 152 164 167 188 189 199 205 216 240 254 259 283 308 308 322 326 330 353 411 431 442 445 458 489 537 591 768 785 786 822 918 937 984 989 1009 1034 1058 1076 1083 1111 1138 1164 1189 1213 1226 1258 1277 1339 1369 1383 1389 1410 1414 1416 1419 1421 1426 1435 1443 1445 1446 1450 1469 1736 1765 1868 2867 2868 2877 2888 2904 2932 2951 2955 2968 3001 3005 3006 3011 3016 3060 3061", "structure_Å": "Co1 0.00 0.00 2.11; C2 2.13 0.21 4.40; H3 2.84 0.67 3.71; H4 1.48 0.99 4.81; H5 2.68 -0.28 5.22; N6 1.31 -0.80 3.67; C7 2.26 -1.76 3.06; H8 1.71 -2.54 2.53; H9 2.89 -1.23 2.33; H10 2.90 -2.21 3.84; C11 0.49 -1.54 4.68; H12 0.30 -0.87 5.53; H13 1.06 -2.40 5.07; C14 -0.82 -2.00 4.09; H15 -1.42 -2.50 4.87; H16 -0.67 -2.71 3.26; N17 -1.56 -0.84 3.54; C18 -1.82 0.17 4.59; H19 -0.91 0.74 4.83; H20 -2.20 -0.31 5.51; H21 -2.57 0.88 4.22; C22 -2.87 -1.30 3.04; H23 -3.35 -0.52 2.44; H24 -2.73 -2.19 2.41; H25 -3.54 -1.58 3.89; Cl26 -1.75 2.02 1.97; Cl27 1.45 2.07 2.00; Al28 -2.35 5.12 1.78; H29 -3.85 4.06 1.34; H30 -2.44 5.18 3.37; H31 -0.88 6.27 1.46; Al(s) -1.12 -1.34 0.05; Al(s) 1.22 0.27 -0.06; Co(s) -1.14 1.09 -0.09; Al(s) -1.11 3.57 -0.16; Al(s) -3.50 1.93 -0.08; Co(s) 1.18 2.81 -0.15; Al(s) -3.52 6.91 -0.09; Co(s) -3.50 4.41 -0.11; Co(s) -1.15 6.03 -0.03"}}, "notes": ["Whatever has over nine atoms other than H is in a wider cell than the rest. Each energy is taken against its own cell's clean slab.", "Past the top further bonds part, to give Co(tmeda)* + AlH3Cl* + Cl*, so the path doesn't end at the equation's products, and any backward rate follows only from detailed balance."], "doubts": ["Some of these results are doubtful; see the notes after them."], "notes_on_the_results": {"doubts": ["Co(tmeda)Cl2* has a moment, but r²SCAN+rVV10 would make the whole slab a magnet. So that method ran without spin, and its energy includes rev-vdW-DF2's change with spin, of -0.65 eV.", "Co(tmeda)Cl2* has a moment in RPBE that differs from rev-vdW-DF2's by over 2 μB, so that energy may include the slab's own magnetism.", "Co(tmeda)Cl* has a moment, but r²SCAN+rVV10 would make the whole slab a magnet. So that method ran without spin, and its energy includes rev-vdW-DF2's change with spin, of -0.22 eV.", "The top has a moment, but r²SCAN+rVV10 would make the whole slab a magnet. So that method ran without spin, and its energy includes rev-vdW-DF2's change with spin, of -0.46 eV."]}, "run_times": ["a search for a fragment's poses with the learned potential PET-MAD (139 atoms): 1,098 s on 16 vCPUs (AMD EPYC).", "a search for a step's saddles with the learned potential PET-MAD (143 atoms): 5,581 s on 16 vCPUs (AMD EPYC).", "rev-vdW-DF2 search for a saddle and its ends in our DFT code, with the learned potential PET-MAD choosing the steps (143 atoms): 15,427 s on 16 vCPUs (AMD EPYC).", "rev-vdW-DF2 relaxation of a slab in our DFT code (112 atoms): 90 s on 16 vCPUs (AMD EPYC).", "rev-vdW-DF2 single point on a slab in our DFT code, with a search for lower electronic states, 4 runs (112 to 143 atoms): 52 to 1,877 s each on 16 vCPUs (AMD EPYC).", "r²SCAN+rVV10 single point on a slab in our DFT code, with a search for lower electronic states, 2 runs (112 to 143 atoms): 224 to 271 s each on 16 vCPUs (AMD EPYC).", "optB88-vdW single point on a slab in our DFT code, with a search for lower electronic states, 2 runs (112 to 143 atoms): 51 to 920 s each on 16 vCPUs (AMD EPYC).", "RPBE single point on a slab in our DFT code, with a search for lower electronic states, 2 runs (112 to 143 atoms): 48 to 1,992 s each on 16 vCPUs (AMD EPYC).", "searches for saddles and their ends with a learned potential, and not DFT (143 atoms): 36 s on one shared H100.", "rev-vdW-DF2 force constants of an adsorbate by finite differences in our DFT code, 6 runs (143 atoms): 1,423 to 4,357 s each on 16 vCPUs (AMD EPYC, Intel Xeon)."]}